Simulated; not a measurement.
{"property": "binding of a point defect to a dislocation", "host": "GaAs", "host_structure": "zinc-blende", "dislocation": "90° Shockley partial", "burgers_vector": "1/6⟨112⟩, 2.31 Å long", "line": "⟨110⟩", "glide_plane": "{111}", "core": "Ga core", "form": "glide set, with the double-period reconstruction", "defect": "Be in place of Ga", "series": ["Substitutes for Ga, and its vacancy, at the 90° Shockley partial (Ga core; double period) in GaAs, by defect", "Be in place of Ga at the dislocations of GaAs, by dislocation"], "definition": "The defect's energy in the perfect crystal less that at its best place found at the core, each over the same cell without it, so that a positive value means attraction. The defect is defined by the atoms added and removed, and may take any shape. The main value has the Fermi level at the middle of each method's own gap, and on each side the charge that HSE06 makes stable there, among those found. The cores' own bands keep their filling.", "cell": "A periodic cell of 576 atoms, 16.0 Å long along the line, has two straight dislocations of opposite sign, joined by a ribbon of intrinsic stacking fault. Each lies 20 Å from the nearest other, and the cell was strained to cancel its mean stress, except along the line. The two cores are chemically unlike, and can carry opposite charges, which shifts each one's electrostatic potential. One dislocation takes the defect.", "method": "Plane-wave PAW DFT in our DFT code, at 0 K, with no vibrations or spin–orbit coupling. Every run has a cutoff of 330 eV (the middle of its fade, and below the program's default for many elements), with our DFT code's larger frozen core for As, and Gaussian smearing of 0.01 eV. r²SCAN relaxed the structures, at its own lattice. The values in HSE06 and a dielectric-dependent r²SCAN hybrid (8.6% exact exchange, which is 1/ε∞ in r²SCAN) are single points on those. Each supercell's energy follows our DFT code's search for lower electronic states, magnetic ones included. The reference is a perfect supercell of 576 atoms with the same length along the line. Forces are under 0.02 eV/Å, at the k-point (¼, ¼, ¼). Charged cells have Kumagai and Oba's correction, with r²SCAN's static permittivity (a mean of 13.7), and the two cells are aligned by the potential at the atoms farthest from the cores. A charge counts only where our own test finds its carriers bound to the defect, and not spread through the cell or along a core. A carrier that only a hybrid's own relaxation would trap is missed.", "search": "At the core the learned potential PET-MAD made 64 relaxations, from unlike sites and from random leaps. At each charge of the main search another learned potential relaxed 44 starts. DFT relaxed 19 structures: the lowest of those and some sites picked for their strain or bonding, and at other charges its own lowest and some with a bond opened, and some for their likeness to the crystal's best. The perfect crystal was searched likewise, with 3 in DFT.", "known_errors": "This kind of calculation missed its small check against measurements. In Si, r²SCAN binds neutral O 44% and neutral B 90% more strongly than measured, and neutral Au 53% more weakly, though measurements average over sites. A weaker check of sites, mostly against images of nitride alloys, passed with 9 of 10: in eight cases in GaN, AlN and diamond (four from one experiment) r²SCAN puts the solute on the observed side of the core, as its size alone would, and in GaN it picks the dislocation that gathers more Al, but not the one that gathers more Mg. Binding energies in other hosts, and the charge levels, are unchecked. In 15 repeats, a cell with 1.8 times the atoms changed r²SCAN's binding by 0.025 eV (3%) on average, and by up to 0.08 eV (20%) for a charged dopant in GaAs. In 5, a longer line changed it by 0.016 eV (1%) on average. In 29 random cases, two searches from different seeds, one twice as wide and neither with exchanges of atoms, gave main values within 0.05 eV in 25. For a vacancy and an interstitial in SiC they differed by 0.6 and 0.7 eV (19 and 66%). In 6 cases the energy at some charge differed by over 0.1 eV, so the other charges and the levels are less sure. On 67 bindings in 14 semiconductors, r²SCAN in VASP differed by 0.024 eV (2%) on average, and at most by 0.18 eV (43%), for Cu in InP. That leaves out five in which VASP ended in another spin state, and those in which it gave no value. In 58 tests of r²SCAN, PBEsol and RPBE on small cells, these settings gave forces within 0.5% of those at 600 eV with the default cores.", "doubts": ["A charged defect's binding here includes the electrostatic potential of a charged line, which depends on the distance to the other core, and in a real crystal on its screening."], "charge": {"at_the_core": 1, "in_the_perfect_crystal": -1}, "binding_energy_eV": {"r²SCAN": 0.11, "HSE06": 0.17, "dielectric-dependent r²SCAN hybrid": 0.15}, "agreement": "All find attraction. They span 0.06 eV, or 42% of their mean size.", "by_charge": {"+2": {"r²SCAN at the core": "3 As at 2.18–2.20 Å, 1.0 μB, but not stable while the clean core is neutral, so the core itself may hold these carriers", "r²SCAN in the perfect crystal": "not calculated"}, "+1": {"r²SCAN at the core": "3 As at 2.19–2.20 Å, 0.0 μB", "r²SCAN in the perfect crystal": "leaves holes in a band"}, "0": {"r²SCAN at the core": "4 As at 2.25–2.28 Å, 1.0 μB", "r²SCAN in the perfect crystal": "leaves holes in a band"}, "−1": {"r²SCAN at the core": "4 As at 2.25–2.28 Å, 0.0 μB", "r²SCAN in the perfect crystal": "4 As at 2.29 Å, 0.0 μB", "binding_eV": {"r²SCAN": -0.23, "HSE06": -0.23}}}, "charge_levels": {"about": "Transitions between the charges that count, in eV above the perfect crystal's valence edge, so with no shallow, hydrogen-like ones. HSE06 has only the charges that r²SCAN makes stable in or near its gap, at the core or in the crystal. The core's are given only within the window in which the clean core stays neutral, as judged by the clean array's bands and by opening a bond to trap two carriers. Here it's narrowed by a deeper trap, which separate runs found by relaxing a guest's charged form without the guest.", "r²SCAN": {"crystal's_gap": 0.96, "in_the_perfect_crystal": "none found", "window": [0.25, 0.82], "at_the_core": {"+1/−1": 0.64}, "binding_eV_with_the_Fermi_level_at_the_window's_ends": [0.56, -0.23]}, "HSE06": {"crystal's_gap": 1.36, "in_the_perfect_crystal": "none found", "window": [0.48, 1.19], "at_the_core": {"+1/−1": 0.88}, "binding_eV_with_the_Fermi_level_at_the_window's_ends": [0.57, -0.23]}}, "by_place": {"about": "r²SCAN's binding at each unlike place that it relaxed, with the charge −1 there and in the perfect crystal. It leaves out 2 where the defect didn't hold that charge or the other dislocation changed, which may be lower.", "columns": ["x from the core's middle (Å)", "y", "the clean site's volume (% over the crystal's)", "nearest atoms", "binding (eV)"], "rows": [[9.3, -9.4, 0.1, "4 As at 2.29–2.30 Å", 0.01, "between the dislocations"], [2.2, 3.7, -3.0, "4 As at 2.25–2.28 Å", -0.23], [-1.2, 3.8, -4.5, "4 As at 2.24–2.28 Å", -0.24], [3.6, -2.8, 3.7, "4 As at 2.29–2.41 Å", -0.25], [2.2, 3.8, -5.1, "4 As at 2.24–2.29 Å", -0.26], [-1.2, 3.8, -4.9, "4 As at 2.24–2.33 Å", -0.29], [-0.2, -2.8, 6.9, "4 As at 2.31–2.42 Å", -0.32]]}, "structures_in_r²SCAN": {"about": "Of the main states. Atoms are given in Å from the guest, with z along the line, and at the core y normal to {111}. The crystal's nearest neighbours are 2.45 Å apart. A Löwdin charge depends on its basis, and suits only a comparison of the two places.", "clean_core": {"period_ang": 8.02, "in_8.02_ang_of_line": {"rings_of_3_4_5_or_7_atoms": {"5": 4, "7": 8}, "atoms_without_their_four_usual_neighbours": {"Ga bonded to 3 As and 1 Ga": 4}}, "shortest_and_longest_bonds_ang": {"Ga–As": [2.4, 2.6], "Ga–Ga": [2.47, 2.47]}, "least_and_greatest_bond_angle_deg": [92, 136]}, "at_the_core": {"ang_from_the_core's_middle": 3.5, "side": "the extra half-plane's (compressed)", "clean_site's_Voronoi_volume_percent_over_the_crystal's": 3.8, "clean_site's_neighbours": {"As": 3, "Ga": 1}, "electron's_potential_energy_at_the_clean_site_over_the_far_atoms'_eV": 0.72, "nearest_atoms": "3 As at 2.19–2.20 Å", "ang_off_its_site": 0.68, "host_atoms_that_moved_over_0.3_bonds": 1, "Lowdin_charge_e": 1.34, "moment_added_to_the_cell_muB": 0.0, "charge_correction_eV": 0.06, "atoms": ["Be 0.00 0.00 0.00", "As -0.20 2.18 -0.03", "As 0.50 -1.01 -1.88", "As 0.50 -1.02 1.89", "Ga 2.88 -0.27 1.98", "Ga 2.88 -0.27 -2.01", "Ga 2.08 3.05 -0.02", "Ga -1.26 3.08 1.96", "Ga -3.43 -0.01 1.76", "Ga -1.26 3.03 -2.06", "Ga 0.15 -3.46 1.95", "Ga 0.16 -3.46 -1.97", "Ga -0.44 -0.23 4.00", "Ga -0.41 -0.26 -4.00", "As 4.01 -1.10 -0.01", "As -4.09 -1.01 -0.32", "As 3.18 2.19 1.98", "As 3.18 2.19 -2.02"]}, "in_the_perfect_crystal": {"nearest_atoms": "4 As at 2.29 Å", "ang_off_its_site": 0.0, "host_atoms_that_moved_over_0.3_bonds": 0, "Lowdin_charge_e": 1.36, "moment_added_to_the_cell_muB": 0.0, "charge_correction_eV": 0.05, "atoms": ["Be 0.00 0.00 0.00", "As 0.00 2.29 0.00", "As -2.16 -0.76 0.00", "As 1.08 -0.76 -1.87", "As 1.08 -0.76 1.87", "Ga -3.42 -0.02 -1.95", "Ga -1.12 3.23 -1.95", "Ga -2.30 -3.20 0.00", "Ga -3.42 -0.02 1.96", "Ga -1.12 3.24 1.96", "Ga 1.15 -3.20 -1.99", "Ga 1.15 -3.20 1.99", "Ga 2.26 3.24 0.00", "Ga 3.41 -0.02 -1.99", "Ga 3.41 -0.02 1.99", "Ga 0.03 -0.02 -3.95", "Ga 0.03 -0.02 3.95"]}}, "run_times": ["r²SCAN relaxation of the host alone in the dipole's cell, with a search for lower electronic states, in our DFT code (576 atoms): 49 s on one H100.", "a search of a defect's sites and shapes, with the learned potential PET-MAD, 2 runs (576 atoms): 124 to 220 s each on 16 vCPUs (Intel Xeon).", "r²SCAN relaxation of the defect in the dipole's cell, with a search for lower electronic states, in our DFT code, 8 runs (576 atoms): 47 to 149 s each on one H100.", "r²SCAN relaxation of the defect in the dipole's cell, with a search for lower electronic states, in our DFT code, 11 runs (576 atoms): 42 to 137 s each on one H200.", "relaxations with a learned potential, and not DFT, 7 runs (576 atoms): 4 to 11 s each on one shared H100.", "r²SCAN relaxation of the host after the guest has left, in the dipole's cell, with a search for lower electronic states, in our DFT code (576 atoms): 91 s on one H200.", "HSE06 single point of the defect in the dipole's cell, with a search for lower electronic states, in our DFT code, 3 runs (576 atoms): 91 to 96 s each on one H200.", "HSE06 single point of the host alone in the dipole's cell, with a search for lower electronic states, in our DFT code (576 atoms): 87 s on one H200.", "r²SCAN relaxation of carriers that the clean core traps, in the dipole's cell, with a search for lower electronic states, in our DFT code, 2 runs (576 atoms): 49 to 93 s each on one H200.", "HSE06 single point of carriers that the clean core traps, in the dipole's cell, with a search for lower electronic states, in our DFT code (576 atoms): 87 s on one H200.", "dielectric-dependent r²SCAN hybrid single point of the defect in the dipole's cell, with a search for lower electronic states, in our DFT code (576 atoms): 123 s on one H200.", "dielectric-dependent r²SCAN hybrid single point of the host alone in the dipole's cell, with a search for lower electronic states, in our DFT code (576 atoms): 120 s on one H200.", "r²SCAN relaxation of the host alone in the perfect supercell, with a search for lower electronic states, in our DFT code (576 atoms): 41 s on one H100.", "r²SCAN relaxation of the defect in the perfect supercell, with a search for lower electronic states, in our DFT code, 3 runs (576 atoms): 48 to 88 s each on one H200.", "HSE06 single point of the defect in the perfect supercell, with a search for lower electronic states, in our DFT code (576 atoms): 93 s on one H200.", "HSE06 single point of the host alone in the perfect supercell, with a search for lower electronic states, in our DFT code (576 atoms): 87 s on one H200.", "dielectric-dependent r²SCAN hybrid single point of the defect in the perfect supercell, with a search for lower electronic states, in our DFT code (576 atoms): 117 s on one H200.", "dielectric-dependent r²SCAN hybrid single point of the host alone in the perfect supercell, with a search for lower electronic states, in our DFT code (576 atoms): 114 s on one H200."]}